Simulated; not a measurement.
{"material": "amorphous SiO₂/largely crystalline HfO₂ with an oxide layer of 75% Th and 25% B", "family": "dipole layers between amorphous silica and largely crystalline hafnia", "design": {"dopant": "B", "codopant": "Th", "share": 75}, "added_cations_1e14_per_cm2": {"B": 1.81, "Th": 5.44}, "method": "Learned potentials made this structure. NEP89 quenched the two films, and PET-MAD relaxed them, and then, with every mass set to 25 u, melted the middle of the stack at 5000 K, held it at 3200 K for 4.5 ps, cooled it to 1400 K in 9 ps and then to 100 K, and relaxed it. r²SCAN at 500 eV (PAW, Γ point, dipole correction) then relaxed it for up to 12 steps, towards 0.12 eV/Å. Atoms tagged 0 stayed where the potentials put them, and those tagged 2 moved as one body. The undoped stacks' and crystalline oxides' values were calculated beforehand in the DFT code, with the same PAW files. A threshold shift is the vacuum step of a blank, which is the same stack with a layer of HfO₂, less this stack's.", "check_against_measurements": "This method missed its check: for six elements, differences between mean shifts were 0.32 V off, where 0.25 was allowed and predicting no change gives 0.44. That supports a large change's direction, and not its size. The other quantities are unchecked. No measured shift was compared for B. No measured shift was compared for Th.", "limits": "There is no silicon channel, gate metal or fixed charge, and the layer was put at the interface by hand. The potentials have no explicit long-range electrostatics. PET-MAD's energies favour large dipoles more than r²SCAN's do, so it probably exaggerates differences between layers. The slab's free faces can set its gap. The melt's height is fixed by an assumed volume for each oxide, which the added thickness mostly repeats.", "note": "This is one small glass. Its step scatters from glass to glass by 0.6 to 1.2 V, depending on the layer, so only the mean of many is a prediction. A state's shares are as the DFT code divides it among the atoms, and another division would give other shares.", "zero_of_the_shifts": "The blank only adds HfO₂ to HfO₂, which should shift nothing, yet its vacuum step lies 0.26 ± 0.05 V from that of the stack with no layer, for an unknown cause. So the zero of these shifts is unsure by about that much, and those from the blank were mostly more negative than the measured ones.", "threshold_shift_of_all_cells_V": {"mean": -0.376, "standard_error": 0.064, "cells": 128, "mean_from_the_stack_with_no_layer": -0.111}, "r2SCAN": {"vacuum_step_hafnia_less_silica_eV": -0.671, "slab_gap_eV": 4.125, "highest_filled_state_shares": {"O": 0.96, "Si": 0.0, "Hf": 0.04, "Th": 0.0, "B": 0.0}, "lowest_empty_state_shares": {"O": 0.45, "Si": 0.01, "Hf": 0.37, "Th": 0.17, "B": 0.0}, "threshold_shift_V": -0.336, "largest_force_left_eV_per_angstrom": 0.112, "dopants": {"B": {"effective_coordination_number": 2.98, "oxygen_bond_angstrom": 1.375, "share_of_its_oxygens_on_Si": 0.33, "share_of_its_oxygens_on_Hf": 0.33}, "Th": {"effective_coordination_number": 5.58, "oxygen_bond_angstrom": 2.349, "share_of_its_oxygens_on_Si": 0.35, "share_of_its_oxygens_on_Hf": 0.74}}, "Si_O_Si_bridges": 40, "oxygens_on_one_Si": 16, "O_O_bonds": 0}, "structure_from_the_learned_potentials": {"cell_angstrom": [10.5, 10.5, 30.0], "elements": "O Si O Si O O O O O O Si O Si O O O O Si O Si O O O Si O O Si O O O O Si Si Si O O Si O Si O O O O O O O Si Si Si O Si O Si Si O Si O O O O Si O Si Si O O O O O O Si O O Hf O O Hf Hf Hf Hf O Hf O O Hf O Hf Hf Hf Hf O Hf O O O Hf O O Hf Hf O O O O O O O O O O O Hf Hf O O O O O Hf O Hf Hf O Hf Hf O O O Hf O O O O O O O Hf O O O O O O O O Th O B O O Th O O Th O O O O O B Th O Th O Th O O", "tags": "01110011101001001010010001100110000011100011000111010000011110111111101121121222211212222111122112211222212212121121222121121112222112111112121111111111111111111111111", "positions_angstrom": [[3.092, 1.121, 7.801], [2.052, 0.046, 11.368], [5.362, 5.924, 9.962], [9.562, 7.886, 14.443], [2.183, 6.984, 6.01], [3.866, 6.94, 8.05], [1.583, 2.264, 9.792], [9.519, 8.142, 10.192], [5.958, 4.913, 12.406], [9.058, 6.115, 8.719], [1.56, 8.135, 13.08], [5.565, 9.463, 7.642], [1.804, 0.98, 8.766], [0.325, 5.903, 10.697], [3.583, 2.873, 5.987], [0.832, 9.074, 6.648], [7.467, 1.579, 10.444], [8.568, 6.41, 7.208], [2.107, 10.196, 9.778], [7.041, 9.083, 8.204], [3.903, 4.361, 8.284], [7.187, 3.062, 18.57], [1.005, 6.893, 8.321], [4.42, 4.039, 6.77], [9.868, 6.897, 6.319], [7.448, 6.887, 11.342], [7.324, 0.75, 11.848], [9.535, 0.22, 5.64], [8.294, 2.97, 8.269], [0.471, 0.656, 11.399], [1.855, 9.726, 12.773], [8.001, 0.454, 6.173], [0.483, 0.132, 6.375], [3.167, 1.306, 6.196], [6.786, 10.088, 5.435], [8.024, 4.979, 6.586], [1.808, 5.92, 11.372], [7.993, 8.071, 14.255], [9.44, 4.86, 15.21], [7.524, 7.674, 7.45], [7.779, 2.079, 5.994], [0.487, 0.898, 7.821], [6.942, 8.857, 9.754], [0.305, 3.907, 15.065], [7.997, 10.326, 7.702], [5.934, 3.531, 6.976], [3.774, 6.914, 6.406], [8.152, 2.972, 9.881], [0.481, 2.274, 11.0], [3.432, 0.853, 11.666], [7.532, 3.424, 6.918], [10.422, 7.961, 13.05], [3.947, 5.738, 9.157], [5.308, 9.598, 6.045], [4.627, 8.132, 5.694], [0.841, 7.464, 6.797], [4.285, 0.281, 5.628], [7.409, 4.306, 10.384], [7.934, 10.106, 16.272], [9.984, 6.471, 15.193], [8.008, 8.332, 10.85], [4.343, 5.45, 5.942], [10.28, 6.819, 9.494], [6.522, 5.532, 11.044], [9.648, 2.953, 10.491], [2.153, 7.463, 11.744], [0.807, 2.703, 12.528], [2.799, 5.507, 10.208], [8.243, 1.445, 13.009], [1.712, 0.873, 5.563], [4.85, 0.7, 19.302], [6.423, 7.428, 16.677], [3.722, 3.183, 22.559], [9.842, 9.896, 17.224], [2.994, 8.724, 17.114], [8.923, 8.429, 24.513], [1.88, 9.066, 19.077], [10.22, 3.178, 24.141], [2.308, 8.43, 23.04], [4.972, 3.178, 24.143], [6.443, 10.178, 22.751], [6.53, 8.931, 15.387], [5.681, 9.838, 17.096], [8.972, 6.677, 22.555], [8.845, 10.188, 20.271], [8.922, 1.431, 24.513], [10.219, 6.678, 24.141], [10.221, 10.177, 24.142], [7.557, 1.428, 23.037], [3.786, 6.764, 20.414], [4.176, 5.77, 16.95], [2.127, 3.488, 13.92], [2.363, 3.193, 19.049], [8.972, 10.177, 22.556], [3.674, 8.431, 24.516], [3.843, 3.458, 20.32], [2.411, 6.731, 18.896], [3.673, 4.935, 24.517], [2.307, 4.931, 23.041], [8.591, 6.684, 20.445], [9.733, 1.371, 15.917], [0.864, 4.928, 24.563], [3.673, 1.432, 24.516], [8.923, 4.93, 24.514], [1.194, 6.68, 22.752], [4.027, 2.502, 13.293], [8.973, 3.179, 22.555], [6.116, 8.428, 24.561], [1.218, 0.4, 17.508], [6.445, 3.178, 22.752], [8.621, 4.614, 16.594], [4.971, 10.178, 24.142], [7.0, 1.177, 17.405], [7.808, 4.868, 20.892], [6.115, 1.428, 24.564], [10.199, 9.232, 15.202], [1.194, 3.179, 22.754], [1.194, 10.18, 22.753], [7.558, 4.928, 23.038], [6.356, 10.492, 19.338], [2.306, 1.43, 23.042], [1.17, 5.048, 19.39], [3.508, 10.333, 19.075], [7.557, 8.429, 23.038], [6.553, 8.497, 18.478], [4.732, 1.711, 20.537], [0.251, 9.926, 19.924], [3.722, 10.18, 22.558], [4.97, 6.678, 24.141], [6.443, 6.678, 22.751], [3.723, 6.681, 22.557], [1.02, 4.893, 17.427], [10.199, 3.519, 19.391], [0.865, 8.429, 24.565], [2.497, 8.308, 20.878], [7.982, 1.401, 20.959], [8.428, 3.114, 20.131], [2.529, 4.989, 20.961], [5.486, 4.601, 15.423], [0.865, 1.428, 24.565], [8.557, 8.985, 18.602], [6.115, 4.927, 24.563], [7.822, 8.491, 20.929], [0.516, 8.279, 17.655], [10.393, 6.417, 19.953], [6.59, 3.312, 13.846], [5.162, 7.87, 19.672], [4.372, 1.481, 12.452], [4.838, 9.733, 14.699], [3.08, 4.695, 15.202], [3.616, 0.092, 16.318], [2.19, 7.71, 14.46], [5.758, 1.142, 12.35], [6.494, 5.073, 17.559], [4.932, 1.597, 17.889], [1.803, 1.677, 14.975], [6.648, 2.125, 15.742], [4.892, 4.976, 19.678], [1.967, 5.015, 12.657], [4.247, 5.021, 15.825], [10.349, 0.839, 13.98], [7.433, 6.57, 18.835], [0.531, 2.581, 17.303], [8.973, 1.046, 18.436], [1.954, 6.795, 16.499], [8.444, 4.507, 13.996], [7.857, 9.681, 11.833]]}, "structure_after_r2SCAN": {"cell_angstrom": [10.5, 10.5, 30.0], "elements": "O Si O Si O O O O O O Si O Si O O O O Si O Si O O O Si O O Si O O O O Si Si Si O O Si O Si O O O O O O O Si Si Si O Si O Si Si O Si O O O O Si O Si Si O O O O O O Si O O Hf O O Hf Hf Hf Hf O Hf O O Hf O Hf Hf Hf Hf O Hf O O O Hf O O Hf Hf O O O O O O O O O O O Hf Hf O O O O O Hf O Hf Hf O Hf Hf O O O Hf O O O O O O O Hf O O O O O O O O Th O B O O Th O O Th O O O O O B Th O Th O Th O O", "tags": "01110011101001001010010001100110000011100011000111010000011110111111101121121222211212222111122112211222212212121121222121121112222112111112121111111111111111111111111", "positions_angstrom": [[3.092, 1.121, 7.801], [2.086, 0.107, 11.382], [5.375, 5.925, 9.937], [9.62, 7.999, 14.471], [2.183, 6.984, 6.01], [3.866, 6.94, 8.05], [1.607, 2.286, 9.763], [9.529, 8.173, 10.162], [5.975, 4.969, 12.394], [9.058, 6.115, 8.719], [1.594, 8.192, 13.075], [5.565, 9.463, 7.642], [1.804, 0.98, 8.766], [0.324, 5.936, 10.714], [3.583, 2.873, 5.987], [0.832, 9.074, 6.648], [7.52, 1.615, 10.464], [8.568, 6.41, 7.208], [2.122, 10.221, 9.798], [7.041, 9.083, 8.204], [3.903, 4.361, 8.284], [7.292, 3.281, 18.625], [1.005, 6.893, 8.321], [4.42, 4.039, 6.77], [9.868, 6.897, 6.319], [7.467, 6.915, 11.314], [7.36, 0.79, 11.868], [9.535, 0.22, 5.64], [8.294, 2.97, 8.269], [0.505, 0.724, 11.411], [1.887, 9.786, 12.779], [8.001, 0.454, 6.173], [0.483, 0.132, 6.375], [3.167, 1.306, 6.196], [6.786, 10.088, 5.435], [8.024, 4.979, 6.586], [1.814, 5.984, 11.374], [8.049, 8.207, 14.31], [9.52, 4.965, 15.225], [7.524, 7.674, 7.45], [7.779, 2.079, 5.994], [0.487, 0.898, 7.821], [6.951, 8.883, 9.753], [0.397, 4.029, 15.096], [7.997, 10.326, 7.702], [5.934, 3.531, 6.976], [3.774, 6.914, 6.406], [8.187, 3.004, 9.887], [0.53, 2.338, 10.994], [3.46, 0.918, 11.681], [7.532, 3.424, 6.918], [10.454, 8.039, 13.061], [3.947, 5.738, 9.157], [5.308, 9.598, 6.045], [4.627, 8.132, 5.694], [0.841, 7.464, 6.797], [4.285, 0.281, 5.628], [7.433, 4.333, 10.379], [8.009, 10.286, 16.297], [10.034, 6.58, 15.208], [8.025, 8.367, 10.845], [4.343, 5.45, 5.942], [10.277, 6.83, 9.494], [6.54, 5.564, 11.024], [9.689, 3.005, 10.488], [2.155, 7.536, 11.713], [0.896, 2.793, 12.5], [2.794, 5.545, 10.206], [8.272, 1.49, 13.031], [1.712, 0.873, 5.563], [4.939, 0.907, 19.363], [6.494, 7.597, 16.746], [3.797, 3.422, 22.614], [9.914, 10.059, 17.253], [3.054, 8.903, 17.133], [8.997, 8.668, 24.568], [1.941, 9.282, 19.106], [10.294, 3.417, 24.197], [2.383, 8.67, 23.096], [5.046, 3.418, 24.198], [6.518, 10.418, 22.806], [6.599, 9.104, 15.448], [5.771, 10.017, 17.156], [9.046, 6.917, 22.611], [8.912, 10.417, 20.31], [8.997, 1.67, 24.568], [10.294, 6.917, 24.196], [10.295, 10.417, 24.197], [7.631, 1.668, 23.093], [3.844, 6.98, 20.466], [4.247, 5.912, 16.923], [2.186, 3.594, 13.943], [2.433, 3.384, 19.11], [9.046, 10.416, 22.611], [3.748, 8.67, 24.572], [3.911, 3.674, 20.37], [2.486, 6.912, 18.934], [3.748, 5.174, 24.573], [2.382, 5.171, 23.097], [8.671, 6.911, 20.505], [9.842, 1.495, 15.959], [0.938, 5.168, 24.619], [3.748, 1.671, 24.571], [8.997, 5.169, 24.569], [1.269, 6.92, 22.808], [4.106, 2.576, 13.287], [9.048, 3.418, 22.61], [6.191, 8.667, 24.617], [1.298, 0.575, 17.582], [6.519, 3.417, 22.808], [8.736, 4.723, 16.627], [5.045, 10.417, 24.198], [7.106, 1.38, 17.456], [7.878, 5.108, 20.965], [6.19, 1.667, 24.619], [10.275, 9.331, 15.229], [1.268, 3.418, 22.809], [1.269, 10.42, 22.808], [7.632, 5.168, 23.093], [6.446, 10.701, 19.393], [2.381, 1.669, 23.097], [1.246, 5.239, 19.434], [3.611, 10.526, 19.087], [7.631, 8.668, 23.094], [6.632, 8.685, 18.548], [4.785, 1.916, 20.592], [0.313, 10.116, 19.977], [3.797, 10.419, 22.613], [5.045, 6.917, 24.197], [6.518, 6.917, 22.806], [3.797, 6.921, 22.613], [1.102, 5.074, 17.472], [10.268, 3.716, 19.445], [0.939, 8.668, 24.621], [2.569, 8.53, 20.909], [8.063, 1.638, 21.004], [8.495, 3.363, 20.216], [2.599, 5.205, 21.012], [5.609, 4.778, 15.414], [0.939, 1.667, 24.621], [8.626, 9.195, 18.639], [6.19, 5.167, 24.619], [7.897, 8.719, 20.97], [0.589, 8.45, 17.705], [10.469, 6.579, 20.041], [6.636, 3.408, 13.855], [5.228, 8.072, 19.733], [4.42, 1.54, 12.457], [4.929, 9.937, 14.764], [3.204, 4.733, 15.2], [3.713, 0.298, 16.417], [2.248, 7.746, 14.436], [5.795, 1.174, 12.34], [6.586, 5.279, 17.578], [5.033, 1.799, 17.946], [1.881, 1.766, 14.948], [6.724, 2.308, 15.795], [4.955, 5.179, 19.704], [2.001, 5.116, 12.68], [4.349, 5.146, 15.809], [10.425, 0.956, 14.009], [7.521, 6.76, 18.892], [0.55, 2.76, 17.391], [9.065, 1.229, 18.458], [2.043, 6.973, 16.553], [8.528, 4.57, 14.018], [7.886, 9.719, 11.822]]}, "run_times": ["melt and quench of 2 cells with the learned potential PET-MAD, 64 runs (167 atoms): 2,367 to 5,486 s each on 4 vCPUs (AMD EPYC, Intel Xeon).", "r²SCAN relaxation, 128 runs (167 atoms): 151 to 1,305 s each on 16 vCPUs (AMD EPYC, Intel Xeon).", "HSE06 single point, 4 runs (167 atoms): 779 to 1,494 s each on 16 vCPUs (AMD EPYC, Intel Xeon)."]}